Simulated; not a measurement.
{"formula": "HoPt3", "space_group": "Pm-3m", "property": "relaxed structure and ground state", "method": {"name": "BEEF-vdW", "program": "VASP 6.6.1", "in_general": "The crystal is relaxed with density functional theory in VASP, a plane-wave PAW code, using BEEF-vdW, a nonlocal van der Waals functional that was trained on molecules, solids and surfaces, with spin. DFT starts from a learned potential's guess (PET-MAD or PET-OMat) where that lies near the starting structure, and from the starting structure too where the guess goes far. A few collinear magnetic orders are tried wherever a moment survives, and the relaxation keeps the starting symmetry unless such an order lowers it. All this is at 0 K, for perfectly ordered crystals, without zero-point energy, spin–orbit coupling or a Hubbard U. VASP gives the energies, forces and stresses, and our own optimiser moves the atoms and the cell, with the stress corrected for the finite cutoff.", "caveats": ["Holding 4f in the core can leave false steps in formation energy against La and Lu, which keep it in the valence. We haven't measured them in BEEF-vdW. A frozen 4f shell overstates the lanthanides' contraction. In our r²SCAN tests against measured cells, insulators' volumes were typically 2% too large with Pr or Nd and 1 to 2% too small with Dy to Tm, against 0.5% too large with Y, La or Lu.", "Our PAW files hold the 4f electrons of Ho in the core, as those of a trivalent ion, so its 4f moments and levels are left out unless a method treats that shell by name."]}, "notes": ["Ho is calculated as trivalent, with its 4f electrons held in the core, so their moment and levels are left out.", "Holding 4f in the core can leave false steps in formation energy against La and Lu, which keep it in the valence. We haven't measured them in BEEF-vdW. A frozen 4f shell overstates the lanthanides' contraction. In our r²SCAN tests against measured cells, insulators' volumes were typically 2% too large with Pr or Nd and 1 to 2% too small with Dy to Tm, against 0.5% too large with Y, La or Lu."], "values": {"volume_Å3_per_atom": 17.69, "density_g_per_cm3": 17.6, "formation_energy_eV_per_atom": -1.047, "band_gap_eV": 0.0, "magnetic_order_without_4f_moments": "none"}, "structure": {"cell": {"a": 4.136}, "sites": [["Ho", "1a", 0, 0, 0], ["Pt", "3c", 0, 0.5, 0.5]], "relaxed_in": "BEEF-vdW", "starting_structure": "a measured one from the Crystallography Open Database", "before_relaxation": {"space_group": "Pm-3m", "cell": {"a": 4.058}, "sites": [["Ho", "1a", 0, 0, 0], ["Pt", "3c", 0, 0.5, 0.5]]}}, "measured": ["Measured at an unlisted temperature: a = 4.058 Å (Moriarty et al., Acta Crystallographica 19, 285, 1965; COD 2310228). The relaxed volume is 5.9% larger."], "notes_on_the_results": {"notes": ["Relaxed HoPt₃: space group Pm-3m, 4 atoms in the primitive cell, 17.69 Å³ per atom, 17.60 g/cm³", "Neighbours: Ho has 12 Pt at 2.92 Å [cuboctahedron]. Pt has 4 Ho at 2.92 Å and 8 Pt at 2.92 Å [cuboctahedron].", "Formation energy: −1.047 eV per atom, from hcp Ho (space group P6_3/mmc) and fcc Pt (space group Fm-3m, ferromagnetic in BEEF-vdW, unlike the real metal).", "Magnetism: no moments. No lower state came from starting with parallel or opposed spins. Ho's 4f moment is left out, since its 4f electrons are held in the core.", "Band gap (BEEF-vdW): none, so it is a metal. The density of states at the Fermi level, averaged over about 0.1 eV, is 0.79 per eV per atom."]}, "run_times": {"this_calculation": ["VASP, BEEF-vdW single point, 10 runs (light settings): from 17 s (4 atoms, 500 k-points) to 2.0 min (8 atoms, 216 k-points, spin-polarised) on 16 vCPUs, summing to 9.1 min.", "The learned potential PET-OMat, finite-difference Hessian to precondition DFT's relaxation, 2 runs (4 atoms): 7 to 9 s each on 4 vCPUs (AMD EPYC).", "VASP, BEEF-vdW relaxation, 2 runs (4 atoms, 3 steps): 67 s (7×7×7 k-mesh) and 1.9 min (1,458 k-points) on 16 vCPUs (AMD EPYC).", "VASP, BEEF-vdW single point with band energies (4 atoms, 686 k-points, bands at 78 k-points): 35 s on 16 vCPUs (AMD EPYC).", "Together these used 3.4 vCPU-hours."]}}